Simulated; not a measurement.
{"formula": "CaAg6Zn6", "space_group": "Immm", "property": "relaxed structure and formation energy", "method": {"name": "r²SCAN", "program": "dft", "known_error": "On alloys and other crystals with few anions or none in our tests, it missed measured formation enthalpies by 0.05 eV per atom and volumes by 1.5% on average. Its competing phases and elements may have used any of our builds. Put on one zero, their energies agreed within 0.13 meV per atom in nine of ten, but about one magnetic run in fifty ended in another state."}, "notes": ["A learned potential took the relaxation's first steps, and DFT finished it. No distortion of lower symmetry was looked for, except any that an order of spins or orbitals brings, so the crystal may be unstable against one.", "The hull is built from a list of measured and predicted phases of these elements, in the same method. Most of those were relaxed by a learned potential and then loosely by DFT, which in a few left the potential's cell as it was.", "In our tests the cohesive energies of 22 transition metals missed by 0.4 eV per atom on average, and a compound carries its elements' errors in proportion.", "The states at the Fermi level are averaged over about 0.1 eV.", "A label such as Ag1 counts that element's sites, in the structure's order.", "The formation energy is relative to fcc Ca, fcc Ag and hcp Zn.", "Our list of phases has no other structure of this formula, so none was compared."], "values": {"formation_energy_eV_per_atom": -0.157, "energy_above_hull_meV_per_atom": 0, "cohesive_energy_eV_per_atom": 2.32, "band_gap_eV": 0.0, "states_at_fermi_level_per_eV_per_atom": 0.3, "unenhanced_sommerfeld_coefficient_mJ_per_K2_per_mol_of_atoms": 0.72, "density_g_per_cm3": 8.26, "volume_Å3_per_atom": 16.7, "magnetic_order": "none", "dimensions_of_bonding": 3, "is_polar": false, "nearest_neighbours_Å": {"Zn–Zn": 2.57, "Ag–Zn": 2.69, "Ag–Ag": 2.77, "Ca–Ag": 3.14}, "neighbours": {"Ca": "8 Ag (4 at 3.14, 2 at 3.18 and 2 at 3.22 Å) and 12 Zn (4 at 3.33 and 8 at 3.50 Å)", "Ag1": "7 Ag (1 at 2.77, 2 at 2.91 and 4 at 3.24 Å), 6 Zn (4 at 2.80 and 2 at 2.86 Å) and 1 Ca at 3.18 Å", "Ag2": "6 Zn (4 at 2.69 and 2 at 2.79 Å), 4 Ag (2 at 2.91 and 2 at 3.09 Å) and 2 Ca at 3.14 Å [distorted icosahedron]", "Ag3": "6 Zn (4 at 2.77 and 2 at 2.79 Å), 7 Ag (1 at 2.81, 2 at 3.09 and 4 at 3.24 Å) and 1 Ca at 3.22 Å", "Zn1": "4 Zn at 2.63 Å, 6 Ag (4 at 2.79 and 2 at 2.86 Å) and 2 Ca at 3.33 Å [distorted icosahedron]", "Zn2": "4 Zn (2 at 2.57 and 2 at 2.63 Å), 6 Ag (2 at 2.69, 2 at 2.77 and 2 at 2.80 Å) and 2 Ca at 3.50 Å [icosahedron]"}, "lowest_mixture_of_other_formulas": [{"formula": "CaAg8Zn4", "space_group": "I4/mmm", "share_of_atoms": 0.747, "formation_energy_eV_per_atom": -0.14, "structure_is_from": "OQMD"}, {"formula": "Ca4Zn51", "space_group": "R-3", "share_of_atoms": 0.238, "formation_energy_eV_per_atom": -0.196, "structure_is_from": "the Materials Project"}, {"formula": "CaAgZn5", "space_group": "Pnma", "share_of_atoms": 0.015, "formation_energy_eV_per_atom": -0.245, "structure_is_by_analogy": true}], "energy_above_that_mixture_meV_per_atom": -2}, "structure": {"cell": {"a": 5.136, "b": 9.133, "c": 9.258}, "sites": [["Ca", "2a", 0, 0, 0], ["Ag", "4g", 0, 0.3484, 0], ["Ag", "4h", 0, 0.3014, 0.5], ["Ag", "4i", 0, 0, 0.3482], ["Zn", "4j", 0.5, 0, 0.2292], ["Zn", "8k", 0.25, 0.25, 0.25]], "relaxed_in": "r²SCAN", "before_relaxation": {"source": "a calculated one from the Open Quantum Materials Database", "space_group": "Immm", "cell": {"a": 5.225, "b": 9.251, "c": 9.36}, "sites": [["Ca", "2a", 0, 0, 0], ["Ag", "4g", 0, 0.3475, 0], ["Ag", "4h", 0, 0.3022, 0.5], ["Ag", "4i", 0, 0, 0.347], ["Zn", "4j", 0.5, 0, 0.2281], ["Zn", "8k", 0.25, 0.25, 0.25]]}}, "notes_on_the_results": {"notes": ["The relaxed crystal is itself among the listed phases, one from OQMD.", "No lower state came from starting with parallel spins."]}, "run_times": {"relaxation_and_ground_state": ["The learned potential PET-MAD, first guess at the structure, which DFT may not use (13 atoms): 9 s on 4 vCPUs (AMD EPYC).", "r²SCAN single point, 4 runs (13 atoms): from 8 s (160 k-points, light settings) to 29 s (160 k-points, spin-polarised, light settings) on 4 vCPUs (AMD EPYC), summing to 73 s.", "r²SCAN single point (13 atoms, 500 k-points): 12 s on 16 vCPUs (AMD EPYC).", "r²SCAN relaxation, 2 runs (13 atoms): 13 s (160 k-points, 5 steps) and 19 s (500 k-points, 4 steps) on 16 vCPUs (AMD EPYC).", "r²SCAN single point with band energies (13 atoms, 256 k-points, bands at 228 k-points): 24 s on 16 vCPUs (AMD EPYC).", "Together these used 24 vCPU-minutes."]}}